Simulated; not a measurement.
{"formula": "La2Rh2Pd", "space_group": "Immm", "property": "plasma frequency and Fermi velocity", "method": {"name": "r²SCAN", "program": "The DFT code and BoltzTraP2 26.3.1", "known_error": "In our tests on 28 metals, its plasma frequencies missed the measured ones by 13% in the median and were mostly too high, most of all in the magnets Fe and FeSn, at 1.7 and 2.6 times the measured."}, "notes": ["BoltzTraP2 interpolated the bands from 5595 irreducible k-points. The sums over the Fermi surface are at 300 K, without spin–orbit coupling. The plasma frequency is Drude's, unscreened. All electrons are taken to have one mean free path λ, which isn't calculated. Correlations that make electrons heavier are left out."], "values": {"plasma_frequency_eV": 2.0, "rms_fermi_velocity_1e5_m_per_s": 3.04, "resistivity_times_mean_free_path_1e-16_ohm_m2": 45.2, "lowest_plasma_frequency_eV": 1.72, "highest_plasma_frequency_eV": 2.17, "resistivity_times_mean_free_path_along_best_axis_1e-16_ohm_m2": 32.3, "resistivity_times_mean_free_path_along_worst_axis_1e-16_ohm_m2": 60.4}, "structure": {"cell": {"a": 4.634, "b": 5.699, "c": 8.18}, "sites": [["La", "4i", 0, 0, 0.2935], ["Rh", "4g", 0, 0.2584, 0], ["Pd", "2b", 0, 0.5, 0.5]], "relaxed_in": "r²SCAN", "starting_structure": "a calculated one from the Alexandria database"}, "ground_state": {"method": "r²SCAN", "program": "dft", "energy_above_hull_meV_per_atom": 39, "magnetic_order": "none"}, "notes_on_the_results": {"notes": ["The plasma frequency is 2.17 eV along a, 2.09 along c and 1.72 along b, with a root mean square of 2.00. On their own k-mesh, these sums have 0.36 states per eV and atom at the Fermi level.", "The resistivity times λ is 32.3 × 10⁻¹⁶ Ω m² along a, 52.9 along c and 60.4 along b, with a harmonic mean of 45.2."]}, "run_times": {"this_property": ["r²SCAN single point with band energies, 6 runs (5 atoms, 576 k-points): from 14 s (bands at 115 k-points) to 26 s (bands at 320 k-points) on 4 vCPUs (AMD EPYC), summing to 2.0 min.", "r²SCAN single point with band energies, 6 runs (5 atoms, 576 k-points): from 11 s (bands at 766 k-points) to 24 s (bands at 1,865 k-points) on 16 vCPUs (AMD EPYC), summing to 93 s.", "BoltzTraP2, band interpolation and Boltzmann transport, 4 runs (5 atoms, 4 bands): from 3 s (115 irreducible k-points) to 24 s (2,158 irreducible k-points) on 4 vCPUs (AMD EPYC), summing to 38 s.", "BoltzTraP2, band interpolation and Boltzmann transport (5 atoms, 4 bands, 5,595 irreducible k-points): 91 s on 32 vCPUs (Intel Xeon).", "Together these used 84 vCPU-minutes."]}}